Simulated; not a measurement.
{"material": "amorphous Nd₀.₆Sc₀.₄O₁.₅ on 4H-SiC", "family": "amorphous insulators on GaN and silicon carbide", "design": {"channel": "4H-SiC", "host": "Nd", "guest": "Sc", "share": 0.4, "nitrogen": 0}, "what": "one cell of amorphous Nd₀.₆Sc₀.₄O₁.₅", "formula": "Nd24Sc16O60", "method": "Quenched from the melt with the learned potential PET-MAD, which also gave the vibrations, and relaxed with its cell in r²SCAN (our DFT code). The gap with vibrations is from one snapshot, so its difference from the gap at rest is noisy. A gap is at Γ. It passes over one filled level for every 20 anions, and up to as many empty ones that are spread over fewer than ten atoms. The optical permittivity is from r²SCAN in VASP.", "check_against_measurements": {"summary": "Barriers for holes were compared with 18 photoemission values from three groups, mostly of simple oxides on GaN. A change of insulator within one group's values was 0.63 eV off, against 1.03 eV for predicting no change, but among the metal oxides alone it was hardly better than predicting no change. Barriers for electrons failed the same check (1.6 eV off, no better than no change), and oxynitrides, the interface's own dipole and the other properties are unchecked.", "properties": {"barrier for holes": {"bar": "missed, with an error in a change of 0.63 eV, where 0.5 was allowed and predicting no change gives 1.03", "least_change_taken_as_resolved": "0.65 eV"}}, "failed": {"barrier for electrons": "an error in a change of 1.63 eV, against a bar of 0.50 and 1.60 for predicting no change"}}, "known_limit": "Against 12 measured cases on GaN and SiC, ten of this method's conduction edges were within about 0.8 eV, as often high as low. MgO's was about 3 eV too low, and that of an oxide of Al and Ti 1.5 eV too high. So a change in the barrier for electrons between insulators was no better than predicting none. Where our DFT code holds a lanthanide's 4f shell in the core, it uses pslibrary's PAW files with an added f projector. That projector was set by agreement with VASP, so a repeat in VASP isn't wholly independent.", "caveats": ["The learned potential treated Nd as La. DFT has Nd with its 4f shell in the core, so the edges leave out any 4f levels.", "By our own rule, a cell is partly crystallised if its cations' strongest Bragg peak is over half a perfect crystal's. Glassy ones have 0.15 to 0.4 of it, and some lie between.", "The hybrid's gaps of these glasses can miss those of real films by about 2 eV either way. Silica's is 9.9 eV against a measured 8.9 (Afanas'ev and Stesmans, 2000), and MgO's barriers on GaN are 2.3 eV for holes and 0.1 for electrons, against a measured 1.2 and 2.8 (Supardan and colleagues, 2019)."], "quench_ps": 13.8, "partly_crystallised": false, "density_g_cm3": 5.712, "optical_permittivity_zz": 4.126, "gap_ev": {"r2scan": 3.964, "hse06": 4.951, "dielectric_dependent_pbe0": 5.628, "dielectric_dependent_pbe0_with_vibrations": 5.509}, "cations": {"Nd": {"anions_around": 6.75, "median_bond_angstrom": 2.436}, "Sc": {"anions_around": 5.188, "median_bond_angstrom": 2.052}}, "largest_force_left_ev_angstrom": 0.027, "structure_from_learned_potential": {"lattice_angstrom": [[11.639, 0.0, 0.0], [0.0, 11.639, 0.0], [0.0, 0.0, 11.639]], "sites_fractional": [["Sc", 0.4903, 0.5335, 0.9115], ["Sc", 0.7499, 0.5096, 0.8891], ["O", 0.0771, 0.0461, 0.0347], ["Nd", 0.4893, 0.8308, 0.2889], ["Nd", 0.5797, 0.4445, 0.359], ["O", 0.8718, 0.6014, 0.987], ["Sc", 0.5175, 0.9925, 0.9764], ["Nd", 0.5318, 0.8639, 0.6676], ["O", 0.0977, 0.5207, 0.8449], ["O", 0.2726, 0.44, 0.4836], ["Sc", 0.1189, 0.4424, 0.386], ["O", 0.881, 0.851, 0.0101], ["Sc", 0.3872, 0.1049, 0.7017], ["Nd", 0.1008, 0.2364, 0.166], ["O", 0.2953, 0.2227, 0.1004], ["O", 0.142, 0.0385, 0.5037], ["O", 0.9579, 0.9439, 0.7845], ["Sc", 0.0666, 0.359, 0.8746], ["O", 0.3349, 0.9919, 0.9956], ["O", 0.6403, 0.2866, 0.2004], ["Nd", 0.8843, 0.0495, 0.9569], ["Nd", 0.1435, 0.8846, 0.6412], ["Sc", 0.1974, 0.9508, 0.3619], ["O", 0.4385, 0.6405, 0.299], ["O", 0.4379, 0.243, 0.7966], ["O", 0.4659, 0.0359, 0.5648], ["O", 0.9276, 0.9234, 0.5306], ["O", 0.2062, 0.8101, 0.4629], ["Nd", 0.0539, 0.8486, 0.1145], ["O", 0.3839, 0.6614, 0.9735], ["Sc", 0.3224, 0.8115, 0.0445], ["O", 0.7359, 0.0818, 0.4014], ["Nd", 0.332, 0.2446, 0.3984], ["O", 0.6368, 0.5864, 0.9947], ["Nd", 0.3275, 0.5396, 0.1679], ["Nd", 0.3302, 0.6356, 0.4815], ["Sc", 0.0114, 0.5325, 0.6773], ["Sc", 0.3325, 0.061, 0.1586], ["O", 0.7151, 0.7608, 0.7331], ["Nd", 0.8116, 0.3591, 0.1372], ["O", 0.0539, 0.7017, 0.6888], ["O", 0.6829, 0.8668, 0.2533], ["Sc", 0.8533, 0.5189, 0.3857], ["Nd", 0.0357, 0.5496, 0.116], ["Nd", 0.245, 0.6568, 0.8192], ["Nd", 0.6851, 0.6058, 0.611], ["O", 0.3288, 0.7632, 0.6687], ["O", 0.1758, 0.4172, 0.2069], ["O", 0.4318, 0.4057, 0.0177], ["O", 0.3177, 0.2291, 0.5995], ["O", 0.6957, 0.987, 0.6116], ["O", 0.1848, 0.8447, 0.9203], ["O", 0.9198, 0.1639, 0.5766], ["O", 0.6363, 0.2378, 0.6562], ["O", 0.7376, 0.5283, 0.2499], ["O", 0.502, 0.0051, 0.8077], ["O", 0.8491, 0.5388, 0.7331], ["Nd", 0.4532, 0.3842, 0.6465], ["Nd", 0.7505, 0.8673, 0.4482], ["O", 0.0029, 0.5175, 0.5011], ["O", 0.6865, 0.0436, 0.9997], ["Sc", 0.4785, 0.274, 0.1452], ["O", 0.2286, 0.0415, 0.7388], ["O", 0.6113, 0.4834, 0.7775], ["O", 0.4168, 0.3808, 0.2646], ["O", 0.1687, 0.6077, 0.3447], ["Sc", 0.8561, 0.0241, 0.6644], ["Sc", 0.3467, 0.2704, 0.9383], ["O", 0.3691, 0.5056, 0.7852], ["O", 0.8214, 0.145, 0.7936], ["O", 0.011, 0.353, 0.7107], ["O", 0.821, 0.6746, 0.4607], ["O", 0.9568, 0.4333, 0.274], ["O", 0.0014, 0.3544, 0.0319], ["O", 0.5214, 0.2735, 0.458], ["O", 0.758, 0.3488, 0.9395], ["O", 0.4733, 0.1072, 0.2416], ["O", 0.9428, 0.7001, 0.2187], ["Nd", 0.6847, 0.0812, 0.2111], ["Nd", 0.7517, 0.7031, 0.1222], ["O", 0.2929, 0.8899, 0.2132], ["O", 0.0414, 0.918, 0.3041], ["O", 0.1003, 0.265, 0.4135], ["O", 0.1871, 0.2389, 0.8744], ["Nd", 0.0242, 0.7277, 0.4094], ["O", 0.5129, 0.5384, 0.5287], ["Nd", 0.1259, 0.2069, 0.6211], ["Nd", 0.8925, 0.7532, 0.8238], ["Sc", 0.1915, 0.0172, 0.9082], ["Nd", 0.9578, 0.0956, 0.3956], ["O", 0.5652, 0.7936, 0.482], ["O", 0.22, 0.1042, 0.2813], ["O", 0.4918, 0.1676, 0.0057], ["O", 0.1849, 0.6874, 0.0957], ["Nd", 0.634, 0.2069, 0.8596], ["O", 0.8796, 0.1625, 0.1867], ["O", 0.7504, 0.4343, 0.4922], ["Sc", 0.6082, 0.1294, 0.5246], ["Nd", 0.8176, 0.319, 0.6494], ["O", 0.4933, 0.8558, 0.0833]]}, "structure_after_r2scan": {"lattice_angstrom": [[11.534, 0.244, -0.023], [0.244, 11.566, 0.112], [-0.023, 0.112, 11.21]], "sites_fractional": [["Sc", 0.4901, 0.5438, 0.9144], ["Sc", 0.743, 0.5213, 0.8793], ["O", 0.0842, 0.0377, 0.0426], ["Nd", 0.4933, 0.832, 0.2868], ["Nd", 0.5731, 0.4447, 0.3508], ["O", 0.8664, 0.6163, 0.9644], ["Sc", 0.5365, 0.9899, 0.9778], ["Nd", 0.5239, 0.8643, 0.6783], ["O", 0.0891, 0.491, 0.8606], ["O", 0.2647, 0.4819, 0.5432], ["Sc", 0.1543, 0.4579, 0.4029], ["O", 0.8849, 0.8533, 0.0068], ["Sc", 0.3899, 0.114, 0.7197], ["Nd", 0.1136, 0.2549, 0.1904], ["O", 0.2949, 0.2337, 0.081], ["O", 0.1339, 0.0384, 0.4914], ["O", 0.972, 0.9499, 0.7831], ["Sc", 0.0343, 0.3319, 0.865], ["O", 0.3471, 0.9988, 0.9756], ["O", 0.6246, 0.2882, 0.2059], ["Nd", 0.8944, 0.0565, 0.975], ["Nd", 0.1474, 0.8834, 0.6489], ["Sc", 0.1971, 0.9464, 0.3505], ["O", 0.4506, 0.6367, 0.2991], ["O", 0.4379, 0.2505, 0.8267], ["O", 0.4655, 0.0467, 0.5692], ["O", 0.9284, 0.913, 0.5262], ["O", 0.2061, 0.8128, 0.4674], ["Nd", 0.0627, 0.8335, 0.1005], ["O", 0.3801, 0.6665, 0.9731], ["Sc", 0.3383, 0.8262, 0.0247], ["O", 0.735, 0.0713, 0.4063], ["Nd", 0.3589, 0.1977, 0.4104], ["O", 0.6333, 0.6013, 0.9912], ["Nd", 0.3159, 0.5608, 0.1728], ["Nd", 0.3432, 0.6525, 0.4908], ["Sc", 0.0135, 0.529, 0.6717], ["Sc", 0.345, 0.0641, 0.1465], ["O", 0.6992, 0.7552, 0.7322], ["Nd", 0.8045, 0.3433, 0.1431], ["O", 0.0539, 0.6981, 0.7054], ["O", 0.6861, 0.8654, 0.2571], ["Sc", 0.8593, 0.5253, 0.3635], ["Nd", 0.0208, 0.5308, 0.089], ["Nd", 0.2222, 0.6458, 0.8402], ["Nd", 0.68, 0.607, 0.5954], ["O", 0.3339, 0.7594, 0.6857], ["O", 0.172, 0.4355, 0.1939], ["O", 0.4287, 0.4246, 0.0295], ["O", 0.3235, 0.2382, 0.6083], ["O", 0.7045, 0.9872, 0.6305], ["O", 0.1908, 0.8508, 0.912], ["O", 0.9193, 0.1678, 0.5597], ["O", 0.6413, 0.2428, 0.6689], ["O", 0.7343, 0.529, 0.2338], ["O", 0.5228, 0.0184, 0.8068], ["O", 0.8448, 0.5299, 0.7168], ["Nd", 0.4444, 0.392, 0.6494], ["Nd", 0.7421, 0.8669, 0.4614], ["O", 0.0124, 0.5305, 0.4873], ["O", 0.6981, 0.0516, 0.9985], ["Sc", 0.4582, 0.2939, 0.139], ["O", 0.2347, 0.0405, 0.7269], ["O", 0.5979, 0.4969, 0.7706], ["O", 0.3949, 0.3717, 0.2813], ["O", 0.1967, 0.6171, 0.3414], ["Sc", 0.865, 0.0363, 0.668], ["Sc", 0.3118, 0.3286, 0.9142], ["O", 0.3452, 0.4788, 0.8148], ["O", 0.8429, 0.164, 0.8013], ["O", 0.0094, 0.3522, 0.686], ["O", 0.8226, 0.6808, 0.4556], ["O", 0.9508, 0.4069, 0.2661], ["O", 0.9874, 0.3268, 0.0336], ["O", 0.5329, 0.2719, 0.4625], ["O", 0.7483, 0.3601, 0.9414], ["O", 0.4597, 0.0411, 0.2921], ["O", 0.9438, 0.6752, 0.2214], ["Nd", 0.6638, 0.0818, 0.2129], ["Nd", 0.7506, 0.7069, 0.1201], ["O", 0.2908, 0.876, 0.1918], ["O", 0.042, 0.9075, 0.2916], ["O", 0.154, 0.2812, 0.4109], ["O", 0.1747, 0.2305, 0.8544], ["Nd", 0.0242, 0.7296, 0.4088], ["O", 0.5129, 0.5323, 0.5269], ["Nd", 0.129, 0.2049, 0.6056], ["Nd", 0.8829, 0.7656, 0.8152], ["Sc", 0.1898, 0.0301, 0.9039], ["Nd", 0.9414, 0.0716, 0.3834], ["O", 0.56, 0.7861, 0.4939], ["O", 0.2273, 0.1007, 0.2712], ["O", 0.5029, 0.1304, 0.0772], ["O", 0.1616, 0.6595, 0.0546], ["Nd", 0.642, 0.2123, 0.8676], ["O", 0.8633, 0.1441, 0.1868], ["O", 0.7519, 0.4421, 0.4754], ["Sc", 0.6152, 0.1281, 0.5377], ["Nd", 0.8171, 0.3264, 0.6335], ["O", 0.5109, 0.8486, 0.0745]]}, "run_times": ["r²SCAN and HSE06 on the channel's crystal in our DFT code (8 atoms): 8 s on 16 vCPUs (Intel Xeon).", "melt, quench and vibrations of the glass with PET-MAD, 6 runs (100 atoms): 854 to 1,808 s each on 4 vCPUs (AMD EPYC, Intel Xeon).", "r²SCAN relaxation of the glass in our DFT code, 6 runs (100 atoms): 264 to 701 s each on 16 vCPUs (AMD EPYC, Intel Xeon).", "levels of the glass in our DFT code, once with HSE06 and twice with dielectric-dependent PBE0, 6 runs (100 atoms): 231 to 474 s each on 16 vCPUs (AMD EPYC, Intel Xeon).", "melt and quench of the insulator on the channel with PET-MAD, 10 runs (275 atoms): 754 to 4,986 s each on 16 vCPUs (AMD EPYC, Intel Xeon).", "r²SCAN relaxation of the stack in our DFT code, 10 runs (371 atoms): 276 to 831 s each on 16 vCPUs (AMD EPYC, Intel Xeon)."]}